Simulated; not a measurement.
{"material": "ZrO2 with V on 6.25% of the cation sites and N on 3.12% of the anion sites, stress-free", "series": ["Fluorite oxides with 2 V on cation sites and 2 N on anion sites, in a cell of 32 formula units, stress-free: the host changes", "ZrO2 with 2 X on cation sites and 2 N on anion sites, in a cell of 32 formula units, stress-free: the element X changes", "ZrO2 with n V on cation sites and n N on anion sites, in a cell of 32 formula units, stress-free: the number n changes"], "method": "Plane-wave PAW DFT in our DFT code, with static nuclei, in a neutral periodic cell of 32 formula units, Zr30V2O62N2. Structures were searched with the learned potential PET-MAD, which also proposed the steps, and relaxed on r²SCAN+rVV10's forces at the k-point (¼, ¼, ¼). Values in r²SCAN, PBEsol and LDA are each relaxed again in that functional, on its own lattice, and HSE06's are single points on the r²SCAN+rVV10 structures. Energies, gaps and charges are taken on four k-points that include Γ, after a search for lower electronic states, which also tries spin in the main method, and in the others if the gap is narrow. A gap is between the last filled and the first empty level there, a defect's included. The smooth cutoff is centred at 570 eV, or 510 eV in HSE06. The cell's edges are free and its angles held. The polar phase's long axis is a, its polar and spacer layers alternate along b, and its polar axis is c. Space groups are those of the pure oxides. The starting state was tested for a plateau by relaxing its atoms further, towards 0.001 eV/Å, and then its cell if they moved, and any fall of over 0.5 meV per formula unit was kept. The reversed states and any minimum on a route weren't tested so. The cations are in one fixed quasi-random arrangement. Coordinations are Hoppe's effective ones, with their weighted bond lengths. The dopants' and vacancies' sites aren't searched again in the reversed state, so it can differ in energy. Uniform reversal is a climbing elastic band on which the rows of anions along c are held in step, as is the ions' net shift along a and b. The atoms are otherwise free. A barrier is its top over the starting state. That top wasn't tested for a second unstable direction, so a lower way may lie beside it. The polarisation is half the charge that a reversal moves along c, by Berry phases. Those phases, and the images' and the reversed state's energies, are at (¼, ¼, ¼). The steepest slope is the field along c at which the band's own path would run downhill throughout. Nothing is relaxed in a field, so it only estimates the intrinsic coercive field. Real films switch by nuclei and moving walls, at lower fields. The free path holds no atoms, and its barrier depends on the cell's size. It was searched with PET-MAD, on which its way between the saddles rests. The other methods have only the saddle that is highest in the main one.", "known_errors": ["The checks against measurements give mean differences, for r²SCAN+rVV10 unless another method is named. Our marks were set beforehand. A value's is in brackets, and changes between compositions or stresses have to be within 50% of their size, with 80% going the right way.", "The polarisation by the tetragonal route, against spontaneous ones inferred from Y-doped HfO2 films: 12% off on 3 values (mark 20%). This met our marks.", "That polarisation, against √3 times the remanent one of (111) HfO2 films with Ce, Y or Zr: 2.1 times as large on 5 values (mark 20%); the changes are 46% off; 2 of 2 go the right way. This missed our marks. A remanent value counts only the part of a film that is polar and switches.", "The steepest slope of a uniform reversal's energy against its polarisation, on the route where it's least, against the coercive fields along c of (111) HfO2 films with Ce, Y or Zr: 7.7 times as large on 5 values (mark 50%). This missed our marks. Films switch by nuclei and moving walls.", "Barriers have no measured values. Other dopants weren't checked, nor the effects of vacancies or strain.", "VASP's r²SCAN+rVV10 differs by 4% on 22 barriers (of 74 meV per formula unit on average).", "In undoped crystals, on 24 barriers (of 106 meV per formula unit on average), the differences from the RPA are 5% for r²SCAN+rVV10, 7% for r²SCAN, 5% for PBEsol, 9% for LDA and 12% for HSE06.", "The free path is searched twice, the second time harder, and the lower sound one is kept. ", "Our DFT code warns that the Berry phases' mesh is coarse, but 2×2×4 k-points changed 15 polarisations by 0.3% at most.", "Another quasi-random arrangement of the dopants changed 48 uniform barriers by 11% on average, and 37 meV per formula unit at most."], "starting_state": {"r²SCAN+rVV10": {"a_b_c_A": [5.287, 5.044, 5.073], "volume_per_cation_site_A3": 33.82, "by_element": {"V": {"coordination": 3.9, "bond_A": 1.828, "bader_charge_e": 2.19}, "Zr": {"coordination": 6.6, "bond_A": 2.139, "bader_charge_e": 2.69}, "O": {"coordination": 3.3, "bond_A": 2.129, "bader_charge_e": -1.33}, "N": {"coordination": 1.0, "bond_A": 1.641, "bader_charge_e": -1.18}}, "mean_anion_shifts_from_fluorite_A": {"tetragonal_along_a": 0.384, "polar_along_c": 0.262, "antipolar_along_c": 0.27}}, "gap_eV": {"r²SCAN+rVV10": 2.38, "HSE06": 3.74}}, "uniform_reversal": {"by the tetragonal structure": {"motion": "The threefold oxygens go back through their fluorite sites, and the same layers end polar.", "barrier_meV_per_formula_unit": {"r²SCAN+rVV10": 48.3, "r²SCAN": 46.8, "PBEsol": 46.3, "HSE06": 50.2}, "polarisation_uC_per_cm2": {"r²SCAN+rVV10": 48.7, "r²SCAN": 46.3, "PBEsol": 49.9, "LDA": 52.6}, "steepest_slope_as_a_field_there_and_back_MV_per_cm": {"r²SCAN+rVV10": [12.0, 12.3], "r²SCAN": [11.6, 11.9], "PBEsol": [11.4, 12.6], "LDA": [12.5, 12.8]}, "reversed_state's_energy_meV_per_formula_unit": {"r²SCAN+rVV10": 12.4, "r²SCAN": 13.0, "PBEsol": 9.5, "LDA": 10.7}, "r²SCAN+rVV10": {"tetragonal_minimum": "yes", "anions'_mean_travel_against_the_cations_A": 0.526, "effective_charge_of_an_anion_over_that_travel_e": -1.96, "images": {"charge_switched_uC_per_cm2": [0.0, 7.0, 14.0, 23.0, 29.3, 38.2, 48.4, 58.8, 68.0, 76.0, 85.1, 92.0, 97.5], "energy_meV_per_formula_unit": [0.0, 4.7, 14.7, 21.7, 19.2, 10.2, 4.1, 17.6, 39.9, 48.5, 37.0, 19.3, 12.4], "largest_force_left_eV_per_A": 0.06}}, "top": {"r²SCAN+rVV10": {"a_b_c_A": [5.267, 5.077, 5.077], "volume_per_cation_site_A3": 33.94, "by_element": {"V": {"coordination": 3.6, "bond_A": 1.796, "bader_charge_e": 2.2}, "Zr": {"coordination": 6.2, "bond_A": 2.131, "bader_charge_e": 2.69}, "O": {"coordination": 3.1, "bond_A": 2.114, "bader_charge_e": -1.33}, "N": {"coordination": 1.0, "bond_A": 1.68, "bader_charge_e": -1.27}}, "mean_anion_shifts_from_fluorite_A": {"tetragonal_along_a": 0.345, "polar_along_c": -0.141, "antipolar_along_c": -0.12}}, "gap_eV": {"r²SCAN+rVV10": 2.26, "HSE06": 3.44}}}, "with the layers changing roles": {"motion": "The spacer layers turn polar as the polar ones turn into spacers. Halfway is the Pbcn structure, or the tetragonal one where the antipolar shift vanishes.", "barrier_meV_per_formula_unit": {"r²SCAN+rVV10": 28.2, "r²SCAN": 24.5, "PBEsol": 28.4, "LDA": 30.1, "HSE06": 30.9}, "polarisation_uC_per_cm2": {"r²SCAN+rVV10": 45.4, "r²SCAN": 40.9, "PBEsol": 47.3, "LDA": 50.6}, "steepest_slope_as_a_field_there_and_back_MV_per_cm": {"r²SCAN+rVV10": [8.0, 3.8], "r²SCAN": [7.7, 3.7], "PBEsol": [8.4, 4.5], "LDA": [8.5, 5.2]}, "reversed_state's_energy_meV_per_formula_unit": {"r²SCAN+rVV10": 17.0, "r²SCAN": 15.1, "PBEsol": 14.1, "LDA": 15.8}, "antipolar_shift_near_halfway_A": {"r²SCAN+rVV10": 0.05, "r²SCAN": 0.05, "PBEsol": 0.04, "LDA": 0.03}, "r²SCAN+rVV10": {"anions'_mean_travel_against_the_cations_A": 0.489, "effective_charge_of_an_anion_over_that_travel_e": -1.96, "images": {"charge_switched_uC_per_cm2": [0.0, 5.0, 10.3, 15.6, 21.4, 25.9, 34.8, 43.1, 54.3, 61.9, 69.4, 74.3, 80.1, 85.5, 90.9], "energy_meV_per_formula_unit": [0.0, 2.8, 10.3, 19.1, 25.2, 26.5, 22.8, 18.7, 20.7, 25.6, 28.3, 27.4, 23.4, 19.3, 17.0], "largest_force_left_eV_per_A": 0.08}}, "top": {"r²SCAN+rVV10": {"a_b_c_A": [5.275, 5.074, 5.073], "volume_per_cation_site_A3": 33.95, "by_element": {"V": {"coordination": 4.0, "bond_A": 1.809, "bader_charge_e": 2.23}, "Zr": {"coordination": 6.2, "bond_A": 2.128, "bader_charge_e": 2.69}, "O": {"coordination": 3.0, "bond_A": 2.109, "bader_charge_e": -1.33}, "N": {"coordination": 1.1, "bond_A": 1.705, "bader_charge_e": -1.32}}, "mean_anion_shifts_from_fluorite_A": {"tetragonal_along_a": 0.349, "polar_along_c": -0.104, "antipolar_along_c": 0.125}}, "gap_eV": {"r²SCAN+rVV10": 2.74, "HSE06": 3.91}}}, "across the cation planes": {"motion": "The threefold oxygens go on through a plane of cations, by the Pbcm structure. That moves charge the opposite way to the other two routes.", "barrier_meV_per_formula_unit": {"r²SCAN+rVV10": 121.0, "r²SCAN": 136.5, "PBEsol": 122.4, "LDA": 114.3, "HSE06": 156.6}, "polarisation_uC_per_cm2": {"r²SCAN+rVV10": 71.8, "r²SCAN": 73.8, "PBEsol": 71.3, "LDA": 69.9}, "steepest_slope_as_a_field_there_and_back_MV_per_cm": {"r²SCAN+rVV10": [12.7, 12.7], "r²SCAN": [13.6, 13.5], "PBEsol": [13.6, 13.5], "LDA": [14.0, 13.9]}, "reversed_state's_energy_meV_per_formula_unit": {"r²SCAN+rVV10": 0.2, "r²SCAN": 0.2, "PBEsol": 0.3, "LDA": 0.3}, "r²SCAN+rVV10": {"anions'_mean_travel_against_the_cations_A": 0.744, "effective_charge_of_an_anion_over_that_travel_e": -2.04, "images": {"charge_switched_uC_per_cm2": [0.0, 8.2, 19.4, 33.5, 51.0, 71.6, 92.7, 110.4, 124.5, 135.5, 143.6], "energy_meV_per_formula_unit": [0.0, 6.8, 29.7, 67.0, 104.1, 121.0, 103.7, 66.4, 29.3, 6.8, 0.2], "largest_force_left_eV_per_A": 0.06}}, "top": {"r²SCAN+rVV10": {"a_b_c_A": [5.276, 4.97, 5.007], "volume_per_cation_site_A3": 32.82, "by_element": {"V": {"coordination": 3.4, "bond_A": 1.812, "bader_charge_e": 2.15}, "Zr": {"coordination": 6.2, "bond_A": 2.13, "bader_charge_e": 2.67}, "O": {"coordination": 3.1, "bond_A": 2.111, "bader_charge_e": -1.33}, "N": {"coordination": 1.0, "bond_A": 1.622, "bader_charge_e": -1.13}}, "mean_anion_shifts_from_fluorite_A": {"tetragonal_along_a": 0.369, "polar_along_c": 0.625, "antipolar_along_c": 0.625}}, "gap_eV": {"r²SCAN+rVV10": 2.53, "HSE06": 3.79}}}}, "easiest_uniform_route": {"r²SCAN+rVV10": "with the layers changing roles", "r²SCAN": "with the layers changing roles", "PBEsol": "with the layers changing roles", "LDA": "with the layers changing roles", "HSE06": "with the layers changing roles"}, "lowest_free_path_found": {"search": "PET-MAD relaxed 14 paths, towards 3 reversed states. The one that was kept, by its r²SCAN+rVV10 top, began as the route with the layers changing roles, taken as a moving front. It has 2 high summits in PET-MAD, of which r²SCAN+rVV10 refined 1.", "barrier_meV_per_formula_unit": {"r²SCAN+rVV10": 19.7, "r²SCAN": 18.1, "PBEsol": 20.5, "LDA": 20.6, "HSE06": 20.0}, "r²SCAN+rVV10": {"barrier_eV_per_cell": 0.63, "barrier_over_the_lowest_uniform_one": 0.7, "rows_of_oxygen_at_the_top": {"under a fifth of the way": 7, "on their way": 9, "over four fifths of the way": 0}}, "top": {"r²SCAN+rVV10": {"a_b_c_A": [5.271, 5.069, 5.081], "volume_per_cation_site_A3": 33.95, "by_element": {"V": {"coordination": 4.0, "bond_A": 1.809, "bader_charge_e": 2.21}, "Zr": {"coordination": 6.2, "bond_A": 2.129, "bader_charge_e": 2.69}, "O": {"coordination": 3.1, "bond_A": 2.113, "bader_charge_e": -1.33}, "N": {"coordination": 1.0, "bond_A": 1.661, "bader_charge_e": -1.25}}, "mean_anion_shifts_from_fluorite_A": {"tetragonal_along_a": 0.351, "polar_along_c": 0.133, "antipolar_along_c": 0.134}}, "gap_eV": {"r²SCAN+rVV10": 2.62, "HSE06": 3.89}}}, "changes": {"from": "ZrO2, stress-free", "the barrier to uniform reversal by the tetragonal structure, in meV per formula unit": {"r²SCAN+rVV10": 6.1, "r²SCAN": 6.0, "PBEsol": 4.8, "HSE06": 9.1, "methods_agree_on_the_sign": "yes"}, "the barrier to uniform reversal with the layers changing roles, in meV per formula unit": "Not compared, as the two cases' bands pass by different structures halfway.", "the barrier to uniform reversal across the cation planes, in meV per formula unit": {"r²SCAN+rVV10": -8.1, "r²SCAN": -5.9, "PBEsol": -12.4, "LDA": -16.4, "HSE06": -7.2, "methods_agree_on_the_sign": "yes"}, "the barrier on the lowest free path found, in meV per formula unit": {"r²SCAN+rVV10": -22.5, "r²SCAN": -22.7, "PBEsol": -21.1, "LDA": -17.7, "HSE06": -20.9, "methods_agree_on_the_sign": "yes", "note": "The two paths lead to different reversed states, by different routes, which the methods can rank differently. The two paths differ in kind, as only one has its rows in step at its top."}, "the polarisation that reverses by the tetragonal structure, in μC/cm²": {"r²SCAN+rVV10": -5.0, "r²SCAN": -5.4, "PBEsol": -4.6, "LDA": -3.8, "methods_agree_on_the_sign": "yes"}, "the polarisation that reverses across the cation planes, in μC/cm²": {"r²SCAN+rVV10": 5.3, "r²SCAN": 6.0, "PBEsol": 5.1, "LDA": 3.8, "methods_agree_on_the_sign": "yes"}}, "r²SCAN+rVV10_structure_at_the_top_with_the_layers_changing_roles": {"cell_A": [[10.551, 0.0, 0.0], [0.0, 10.149, 0.0], [0.0, 0.0, 10.146]], "fractional_positions": {"V": "0.0097 0.9927 0.0050; 0.2380 0.5021 0.2626", "Zr": "0.0134 0.0006 0.5264; 0.9940 0.2391 0.2553; 0.9901 0.2620 0.7749; 0.0067 0.5007 0.0228; 0.0117 0.5030 0.5188; 0.9875 0.7583 0.2718; 0.9918 0.7637 0.7807; 0.2375 0.0080 0.2730; 0.2464 0.0014 0.7727; 0.2585 0.2701 0.0358; 0.2616 0.2571 0.5209; 0.2409 0.4988 0.7756; 0.2580 0.7617 0.0254; 0.2518 0.7480 0.5140; 0.5021 0.0020 0.0295; 0.5024 0.9931 0.5254; 0.5039 0.2505 0.2812; 0.4851 0.2607 0.7805; 0.5079 0.5056 0.0306; 0.5134 0.4920 0.5297; 0.4983 0.7456 0.2781; 0.4872 0.7567 0.7735; 0.7402 0.9896 0.2793; 0.7375 0.0040 0.7753; 0.7458 0.2513 0.0191; 0.7686 0.2514 0.5255; 0.7519 0.4933 0.2734; 0.7431 0.4996 0.7769; 0.7475 0.7555 0.0251; 0.7650 0.7555 0.5322", "O": "0.1590 0.1365 0.1410; 0.0933 0.1289 0.3865; 0.1677 0.1100 0.6260; 0.0727 0.1041 0.8792; 0.1014 0.3802 0.1498; 0.1743 0.3938 0.3906; 0.1047 0.3636 0.6396; 0.1409 0.3656 0.8959; 0.1654 0.6199 0.1362; 0.0866 0.6333 0.3867; 0.1699 0.6047 0.6226; 0.0858 0.6142 0.8766; 0.0866 0.8833 0.1371; 0.1455 0.8785 0.3937; 0.1047 0.8644 0.6457; 0.1453 0.8730 0.8976; 0.4131 0.1583 0.1243; 0.3446 0.1255 0.3845; 0.4142 0.1361 0.6353; 0.3259 0.1497 0.8807; 0.4192 0.3555 0.4215; 0.3542 0.3830 0.6552; 0.3912 0.3921 0.9067; 0.4210 0.6657 0.1121; 0.3291 0.6179 0.3615; 0.4158 0.6400 0.6216; 0.3314 0.6468 0.8744; 0.3439 0.9023 0.1433; 0.3966 0.8642 0.4013; 0.3499 0.8804 0.6464; 0.3948 0.8905 0.8967; 0.6626 0.1115 0.1307; 0.5872 0.0988 0.3750; 0.6668 0.1061 0.6180; 0.5825 0.1197 0.8816; 0.6012 0.3702 0.1498; 0.6623 0.3601 0.3967; 0.6081 0.3639 0.6541; 0.6400 0.3766 0.9024; 0.6622 0.6113 0.1309; 0.5834 0.5951 0.3710; 0.6683 0.6085 0.6243; 0.5867 0.6183 0.8779; 0.5938 0.8721 0.1514; 0.6467 0.8558 0.4006; 0.6031 0.8673 0.6506; 0.6427 0.8762 0.9017; 0.9197 0.1080 0.1103; 0.8418 0.1370 0.3710; 0.9186 0.1423 0.6271; 0.8238 0.1614 0.8609; 0.8516 0.3617 0.1475; 0.9146 0.3790 0.3918; 0.8571 0.3876 0.6479; 0.8920 0.3957 0.8970; 0.9084 0.6244 0.1348; 0.8370 0.6360 0.3827; 0.9206 0.6453 0.6290; 0.8345 0.6538 0.8736; 0.8342 0.8565 0.1680; 0.8971 0.8845 0.4053; 0.8558 0.8872 0.6587", "N": "0.3444 0.4161 0.1706; 0.9011 0.9053 0.9199"}}, "run_times": ["tighter r²SCAN+rVV10 relaxations of the phases in our DFT code, 12 runs (96 atoms): 49 to 121 s each on 8 vCPUs (AMD EPYC 9755, Intel Xeon 6975P-C, Intel Xeon Platinum 8488C).", "one route's r²SCAN+rVV10 relaxations and elastic bands in our DFT code, with starts and steps from PET-MAD, 3 runs (96 atoms): 905 to 1,681 s each on 8 vCPUs (AMD EPYC 9755).", "a search for paths with PET-MAD, and its r²SCAN+rVV10 saddles in our DFT code, 2 runs (96 atoms): 927 to 1,441 s each on 16 vCPUs (Intel Xeon 6975P-C).", "r²SCAN+rVV10 single points in our DFT code, with a search for lower electronic states and Bader charges (96 atoms): 3,323 s on 8 vCPUs (AMD EPYC 9755).", "the phases, bands and saddle relaxed again in r²SCAN, in our DFT code, with steps from PET-MAD (96 atoms): 1,806 s on 8 vCPUs (AMD EPYC 9755).", "tighter r²SCAN relaxations of the phases in our DFT code (96 atoms): 193 s on 8 vCPUs (AMD EPYC 9755).", "r²SCAN single points in our DFT code, with a search for lower electronic states (96 atoms): 736 s on 8 vCPUs (AMD EPYC 9755).", "the phases, bands and saddle relaxed again in PBEsol, in our DFT code, with steps from PET-MAD (96 atoms): 1,415 s on 8 vCPUs (AMD EPYC 9755).", "tighter PBEsol relaxations of the phases in our DFT code (96 atoms): 139 s on 8 vCPUs (AMD EPYC 9755).", "PBEsol single points in our DFT code, with a search for lower electronic states (96 atoms): 238 s on 8 vCPUs (AMD EPYC 9755).", "the phases, bands and saddle relaxed again in LDA, in our DFT code, with steps from PET-MAD (96 atoms): 1,593 s on 8 vCPUs (AMD EPYC 9755).", "tighter LDA relaxations of the phases in our DFT code (96 atoms): 148 s on 8 vCPUs (AMD EPYC 9755).", "LDA single points in our DFT code, with a search for lower electronic states (96 atoms): 140 s on 8 vCPUs (AMD EPYC 9755).", "HSE06 single points in our DFT code, with a search for lower electronic states (96 atoms): 57 s on one H100.", "r²SCAN+rVV10 single points in our DFT code, with a search for lower electronic states and Berry phases (96 atoms): 2,538 s on 8 vCPUs (AMD EPYC 9755).", "r²SCAN single points in our DFT code, with a search for lower electronic states and Berry phases (96 atoms): 2,840 s on 8 vCPUs (AMD EPYC 9755).", "PBEsol single points in our DFT code, with a search for lower electronic states and Berry phases (96 atoms): 486 s on 8 vCPUs (AMD EPYC 9755).", "LDA single points in our DFT code, with a search for lower electronic states and Berry phases (96 atoms): 622 s on 8 vCPUs (AMD EPYC 9755).", "r²SCAN+rVV10 single points in our DFT code, with a search for lower electronic states, 2 runs (96 atoms): 261 to 273 s each on 8 vCPUs (AMD EPYC 9755)."]}